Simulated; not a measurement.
{"material": "amorphous SiO₂/largely crystalline HfO₂ with an oxide layer of 50% Ga and 50% Y", "family": "dipole layers between amorphous silica and largely crystalline hafnia", "design": {"dopant": "Ga", "codopant": "Y", "share": 50}, "added_cations_1e14_per_cm2": {"Ga": 3.63, "Y": 3.63}, "method": "Learned potentials made this structure. NEP89 quenched the two films, and PET-MAD relaxed them, and then, with every mass set to 25 u, melted the middle of the stack at 5000 K, held it at 3200 K for 4.5 ps, cooled it to 1400 K in 9 ps and then to 100 K, and relaxed it. r²SCAN at 500 eV (PAW, Γ point, dipole correction) then relaxed it for up to 12 steps, towards 0.12 eV/Å. Atoms tagged 0 stayed where the potentials put them, and those tagged 2 moved as one body. The undoped stacks' and crystalline oxides' values were calculated beforehand in the DFT code, with the same PAW files. A threshold shift is the vacuum step of a blank, which is the same stack with a layer of HfO₂, less this stack's.", "check_against_measurements": "This method missed its check: for six elements, differences between mean shifts were 0.32 V off, where 0.25 was allowed and predicting no change gives 0.44. That supports a large change's direction, and not its size. The other quantities are unchecked. No measured shift was compared for Ga. Measured with Y alone, in other stacks: −0.14 V for 0.1 nm of its oxide, and −0.22 V for 0.7 nm (Zheng et al., IEEE Transactions on Electron Devices, 2022).", "limits": "There is no silicon channel, gate metal or fixed charge, and the layer was put at the interface by hand. The potentials have no explicit long-range electrostatics. PET-MAD's energies favour large dipoles more than r²SCAN's do, so it probably exaggerates differences between layers. The slab's free faces can set its gap. The melt's height is fixed by an assumed volume for each oxide, which the added thickness mostly repeats.", "note": "This is one small glass. Its step scatters from glass to glass by 0.6 to 1.2 V, depending on the layer, so only the mean of many is a prediction. A state's shares are as the DFT code divides it among the atoms, and another division would give other shares.", "zero_of_the_shifts": "The blank only adds HfO₂ to HfO₂, which should shift nothing, yet its vacuum step lies 0.26 ± 0.05 V from that of the stack with no layer, for an unknown cause. So the zero of these shifts is unsure by about that much, and those from the blank were mostly more negative than the measured ones. This layer's mean shift is negative from the blank and positive from the stack with no layer, so the calculation doesn't show which way it moves a threshold.", "threshold_shift_of_all_cells_V": {"mean": -0.249, "standard_error": 0.071, "cells": 126, "mean_from_the_stack_with_no_layer": 0.009}, "r2SCAN": {"vacuum_step_hafnia_less_silica_eV": -1.824, "slab_gap_eV": 3.72, "highest_filled_state_shares": {"Si": 0.0, "O": 0.94, "Hf": 0.01, "Ga": 0.03, "Y": 0.03}, "lowest_empty_state_shares": {"Si": 0.0, "O": 0.39, "Hf": 0.61, "Ga": 0.0, "Y": 0.0}, "threshold_shift_V": -0.088, "largest_force_left_eV_per_angstrom": 0.031, "dopants": {"Ga": {"effective_coordination_number": 4.11, "oxygen_bond_angstrom": 1.867, "share_of_its_oxygens_on_Si": 0.5, "share_of_its_oxygens_on_Hf": 0.5}, "Y": {"effective_coordination_number": 5.4, "oxygen_bond_angstrom": 2.287, "share_of_its_oxygens_on_Si": 0.67, "share_of_its_oxygens_on_Hf": 0.33}}, "Si_O_Si_bridges": 40, "oxygens_on_one_Si": 16, "O_O_bonds": 0}, "structure_from_the_learned_potentials": {"cell_angstrom": [10.5, 10.5, 29.0], "elements": "Si Si O O O O Si Si O Si Si Si O O Si O O O O O Si Si Si O Si Si O O Si Si O Si O O O O O Si Si O O O O O O O O O O O Si O Si O O O Si O O O Si O O O O O O O O Si Si O O O O O O O O Hf Hf O Hf Hf O O Hf O O Hf Hf O O O Hf O O O O O O O Hf O O Hf Hf Hf Hf O O Hf Hf O O O Hf Hf O O O O O O Hf O O Hf Hf O O O O Hf O O Hf O O O Hf O Hf O Ga O O O Y Y O O O O Ga O Y Ga O O Ga O Y O", "tags": "01010001011101111101010101100000111011110001101110110101101000011001101012222211222222211221121212121111111222211221222111212212121221111122111111111111111111111111", "positions_angstrom": [[0.085, 1.847, 6.352], [1.079, 8.142, 9.456], [5.733, 1.923, 9.015], [2.022, 10.173, 13.182], [9.48, 2.924, 5.721], [9.494, 8.159, 6.292], [8.336, 3.964, 6.348], [2.363, 8.806, 12.391], [6.788, 7.422, 6.063], [5.144, 3.621, 11.19], [6.759, 1.512, 10.195], [5.921, 2.933, 16.106], [6.843, 3.628, 5.774], [4.185, 3.967, 12.458], [4.856, 7.841, 11.337], [6.114, 4.431, 15.547], [4.473, 6.534, 12.138], [2.361, 7.71, 13.608], [8.656, 5.58, 6.244], [8.135, 9.637, 12.866], [0.212, 9.227, 6.644], [10.287, 3.48, 11.588], [4.4, 2.756, 8.62], [8.856, 4.13, 12.215], [8.275, 7.118, 6.724], [8.84, 7.317, 9.782], [3.859, 9.038, 11.801], [4.267, 8.167, 5.281], [3.259, 9.254, 6.031], [3.869, 7.798, 8.4], [1.657, 8.867, 5.92], [5.261, 3.991, 6.034], [10.253, 1.991, 12.186], [8.648, 8.777, 10.443], [1.253, 4.138, 12.004], [4.216, 2.88, 5.409], [6.396, 8.157, 11.717], [10.129, 6.604, 15.152], [7.481, 9.291, 11.438], [3.99, 3.416, 10.035], [1.594, 2.156, 5.803], [10.28, 0.24, 6.156], [2.362, 7.375, 8.827], [4.8, 7.836, 9.704], [2.597, 2.077, 12.982], [8.092, 7.309, 8.344], [8.275, 1.791, 9.668], [6.092, 2.321, 11.463], [6.308, 4.712, 10.905], [3.715, 9.208, 7.602], [7.601, 5.184, 11.804], [1.418, 8.647, 10.999], [5.203, 6.975, 5.96], [8.235, 9.906, 15.546], [8.313, 3.641, 7.929], [10.147, 0.054, 14.183], [9.006, 9.398, 14.184], [0.012, 2.103, 7.954], [10.411, 7.033, 9.583], [4.516, 6.73, 7.4], [3.172, 1.799, 6.08], [5.078, 5.465, 5.335], [3.427, 1.845, 7.691], [2.649, 4.449, 14.303], [10.099, 3.587, 9.979], [3.462, 0.288, 5.524], [4.916, 3.97, 7.647], [3.914, 6.502, 15.908], [6.731, 10.498, 10.69], [9.313, 2.744, 8.822], [2.568, 3.673, 12.883], [0.502, 9.185, 8.262], [2.89, 9.572, 19.966], [4.191, 4.336, 21.906], [1.714, 2.581, 23.664], [4.523, 6.086, 23.718], [9.773, 2.579, 23.718], [1.714, 6.084, 23.664], [4.92, 4.866, 18.671], [10.143, 0.882, 16.098], [3.08, 9.583, 22.191], [6.963, 9.585, 23.662], [5.668, 7.832, 23.292], [0.417, 4.328, 23.293], [4.191, 0.834, 21.907], [1.663, 7.834, 21.705], [0.416, 7.83, 23.292], [0.052, 4.674, 18.292], [5.34, 10.423, 14.468], [0.419, 0.829, 23.294], [8.331, 9.582, 22.191], [9.606, 7.887, 14.284], [2.853, 2.676, 20.022], [9.443, 0.831, 21.906], [4.113, 2.724, 18.275], [6.913, 7.83, 21.705], [8.615, 0.824, 18.031], [1.714, 9.581, 23.664], [10.353, 7.392, 18.919], [6.965, 6.085, 23.665], [4.356, 2.435, 16.097], [5.528, 9.746, 19.774], [6.609, 4.106, 19.553], [8.882, 6.161, 16.166], [9.564, 2.939, 16.268], [1.635, 7.927, 19.629], [9.457, 2.753, 18.448], [3.08, 6.086, 22.191], [5.666, 0.832, 23.293], [4.522, 9.582, 23.718], [6.961, 2.581, 23.663], [4.131, 9.459, 18.124], [9.451, 9.37, 18.399], [9.774, 6.08, 23.716], [1.663, 4.333, 21.708], [3.226, 9.388, 16.185], [8.33, 2.579, 22.192], [8.33, 6.08, 22.19], [4.52, 2.586, 23.719], [0.418, 9.783, 19.69], [8.031, 2.528, 19.999], [1.224, 1.783, 15.139], [9.441, 4.328, 21.907], [3.266, 0.881, 18.218], [3.08, 2.585, 22.191], [6.913, 0.832, 21.707], [0.642, 1.581, 17.81], [5.665, 4.334, 23.294], [8.974, 6.111, 18.169], [6.91, 4.334, 21.708], [2.853, 7.687, 18.095], [1.663, 0.835, 21.706], [9.441, 7.831, 21.904], [6.722, 8.062, 19.624], [8.01, 7.96, 18.064], [2.44, 6.052, 20.085], [6.75, 0.833, 19.341], [0.3, 2.646, 19.98], [4.192, 7.834, 21.904], [9.773, 9.58, 23.718], [1.606, 0.939, 19.522], [7.673, 6.098, 19.935], [1.581, 4.266, 19.579], [8.053, 9.656, 20.035], [4.162, 6.302, 17.733], [2.578, 4.02, 17.776], [7.045, 5.466, 13.295], [8.047, 4.316, 18.157], [1.21, 3.966, 15.935], [8.261, 4.184, 14.754], [6.184, 2.734, 17.725], [5.441, 2.374, 19.897], [1.008, 6.829, 15.969], [5.32, 7.652, 18.287], [2.55, 7.783, 15.492], [5.915, 0.011, 17.461], [4.727, 5.61, 14.031], [0.934, 1.153, 13.247], [8.303, 6.248, 10.846], [0.092, 9.615, 16.852], [6.575, 0.188, 15.694], [10.278, 5.133, 14.458], [3.459, 0.651, 14.768], [7.034, 2.05, 15.328]]}, "structure_after_r2SCAN": {"cell_angstrom": [10.5, 10.5, 29.0], "elements": "Si Si O O O O Si Si O Si Si Si O O Si O O O O O Si Si Si O Si Si O O Si Si O Si O O O O O Si Si O O O O O O O O O O O Si O Si O O O Si O O O Si O O O O O O O O Si Si O O O O O O O O Hf Hf O Hf Hf O O Hf O O Hf Hf O O O Hf O O O O O O O Hf O O Hf Hf Hf Hf O O Hf Hf O O O Hf Hf O O O O O O Hf O O Hf Hf O O O O Hf O O Hf O O O Hf O Hf O Ga O O O Y Y O O O O Ga O Y Ga O O Ga O Y O", "tags": "01010001011101111101010101100000111011110001101110110101101000011001101012222211222222211221121212121111111222211221222111212212121221111122111111111111111111111111", "positions_angstrom": [[0.085, 1.847, 6.352], [1.07, 8.148, 9.428], [5.733, 1.923, 9.015], [1.902, 10.302, 13.069], [9.48, 2.924, 5.721], [9.494, 8.159, 6.292], [8.336, 3.964, 6.348], [2.301, 8.938, 12.294], [6.788, 7.422, 6.063], [5.081, 3.616, 11.175], [6.744, 1.538, 10.192], [5.602, 3.185, 15.972], [6.843, 3.628, 5.774], [4.106, 4.059, 12.412], [4.792, 7.954, 11.287], [5.822, 4.689, 15.453], [4.309, 6.631, 11.994], [2.271, 7.838, 13.501], [8.656, 5.58, 6.244], [7.956, 9.935, 12.743], [0.212, 9.227, 6.644], [10.169, 3.597, 11.507], [4.4, 2.756, 8.62], [8.728, 4.193, 12.15], [8.275, 7.118, 6.724], [8.826, 7.348, 9.776], [3.811, 9.172, 11.738], [4.267, 8.167, 5.281], [3.259, 9.254, 6.031], [3.869, 7.798, 8.4], [1.657, 8.867, 5.92], [5.261, 3.991, 6.034], [10.156, 2.082, 12.015], [8.611, 8.794, 10.465], [1.123, 4.275, 11.926], [4.216, 2.88, 5.409], [6.325, 8.22, 11.742], [9.857, 6.864, 14.989], [7.388, 9.352, 11.361], [3.931, 3.378, 10.03], [1.594, 2.156, 5.803], [10.28, 0.24, 6.156], [2.362, 7.375, 8.827], [4.826, 7.932, 9.667], [2.475, 2.212, 12.841], [8.092, 7.309, 8.344], [8.277, 1.82, 9.708], [6.04, 2.32, 11.475], [6.224, 4.698, 10.8], [3.715, 9.208, 7.602], [7.477, 5.227, 11.709], [1.382, 8.74, 10.926], [5.203, 6.975, 5.96], [8.034, 10.205, 15.406], [8.313, 3.641, 7.929], [10.002, 0.242, 14.062], [8.806, 9.659, 14.054], [0.012, 2.103, 7.954], [10.398, 7.049, 9.608], [4.516, 6.73, 7.4], [3.172, 1.799, 6.08], [5.078, 5.465, 5.335], [3.427, 1.845, 7.691], [2.479, 4.625, 14.156], [10.047, 3.709, 9.903], [3.462, 0.288, 5.524], [4.916, 3.97, 7.647], [3.596, 6.739, 15.791], [6.638, 10.485, 10.523], [9.313, 2.744, 8.822], [2.461, 3.807, 12.759], [0.502, 9.185, 8.262], [2.44, 9.914, 19.761], [3.699, 4.701, 21.696], [1.223, 2.946, 23.454], [4.032, 6.451, 23.508], [9.282, 2.943, 23.509], [1.223, 6.448, 23.455], [4.517, 5.173, 18.505], [9.91, 1.189, 15.921], [2.589, 9.948, 21.981], [6.472, 9.949, 23.453], [5.177, 8.197, 23.083], [-0.075, 4.693, 23.084], [3.699, 1.199, 21.697], [1.172, 8.198, 21.495], [-0.076, 8.194, 23.082], [-0.38, 5.032, 18.132], [5.158, 10.592, 14.297], [-0.072, 1.194, 23.084], [7.84, 9.946, 21.981], [9.349, 8.133, 14.107], [2.412, 3.022, 19.816], [8.952, 1.195, 21.696], [3.707, 3.053, 18.103], [6.422, 8.194, 21.496], [8.244, 1.168, 17.842], [1.223, 9.946, 23.454], [9.906, 7.744, 18.731], [6.473, 6.449, 23.455], [4.036, 2.709, 15.935], [5.096, 10.102, 19.582], [6.209, 4.442, 19.352], [8.569, 6.466, 15.967], [9.289, 3.216, 16.067], [1.184, 8.283, 19.416], [9.06, 3.09, 18.248], [2.588, 6.45, 21.981], [5.174, 1.197, 23.083], [4.031, 9.947, 23.508], [6.47, 2.946, 23.453], [3.732, 9.782, 17.953], [9.028, 9.717, 18.2], [9.282, 6.444, 23.506], [1.172, 4.697, 21.498], [2.953, 9.666, 15.996], [7.838, 2.944, 21.982], [7.839, 6.445, 21.981], [4.029, 2.95, 23.509], [-0.033, 10.138, 19.521], [7.606, 2.881, 19.797], [1.004, 2.041, 14.966], [8.949, 4.693, 21.697], [2.888, 1.207, 18.038], [2.589, 2.949, 21.981], [6.422, 1.196, 21.497], [0.307, 1.963, 17.634], [5.174, 4.698, 23.084], [8.552, 6.451, 17.969], [6.419, 4.698, 21.498], [2.427, 8.021, 17.895], [1.172, 1.199, 21.496], [8.95, 8.196, 21.694], [6.308, 8.417, 19.412], [7.582, 8.296, 17.838], [1.998, 6.408, 19.879], [6.321, 1.192, 19.132], [-0.135, 2.987, 19.792], [3.7, 8.199, 21.694], [9.282, 9.944, 23.508], [1.193, 1.267, 19.327], [7.243, 6.443, 19.731], [1.149, 4.614, 19.371], [7.62, 10.011, 19.827], [3.725, 6.601, 17.61], [2.197, 4.383, 17.59], [6.854, 5.578, 13.155], [7.633, 4.646, 17.916], [0.953, 4.228, 15.706], [7.981, 4.454, 14.697], [5.818, 2.982, 17.6], [5.0, 2.734, 19.735], [0.713, 7.121, 15.818], [4.879, 7.959, 18.152], [2.28, 8.038, 15.364], [5.575, 0.28, 17.274], [4.479, 5.841, 13.936], [0.809, 1.279, 13.103], [8.218, 6.281, 10.788], [-0.172, 9.96, 16.771], [6.342, 0.438, 15.549], [10.023, 5.391, 14.318], [3.306, 0.876, 14.601], [6.726, 2.306, 15.215]]}, "run_times": ["melt and quench of 2 cells with the learned potential PET-MAD, 64 runs (164 atoms): 1,965 to 5,488 s each on 4 vCPUs (AMD EPYC, Intel Xeon).", "r²SCAN relaxation, 127 runs (164 atoms): 103 to 983 s each on 16 vCPUs (AMD EPYC, Intel Xeon).", "HSE06 single point, 4 runs (164 atoms): 441 to 606 s each on 16 vCPUs (AMD EPYC)."]}